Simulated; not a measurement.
{"formula": "OsHCl6", "space_group": "P-1", "property": "band gap", "method": {"name": "HSE06, without phonons or spin–orbit coupling", "program": "our DFT code", "known_error": "In our one test on a magnet of a 4d or 5d metal HSE06's gap was about 2 eV wider than the measured one, and in 44 magnetic insulators of 3d metals it missed by 0.7 eV on average."}, "notes": ["Whether the gap is direct is judged in the zone of the magnetic cell, which is twice as large as the crystal's primitive cell and folds its bands.", "Spin–orbit coupling, which is left out, may change this gap.", "The remaining notes are on the crystal's structure and ground state.", "The magnetic orders were compared without spin–orbit coupling, which is strong on Os, and can change which is lowest.", "r²SCAN+rVV10 can choose the wrong magnetic order, or give one to a crystal that really has none."], "values": {"band_gap_eV": 1.79, "gap_type": "indirect", "least_direct_gap_eV": 1.84, "band_gap_with_spin_orbit_eV": null}, "structure": {"cell": {"a": 6.037, "b": 6.112, "c": 6.705, "alpha": 88.5, "beta": 61.13, "gamma": 59.13}, "sites": [["Os", "1a", 0, 0, 0], ["H", "1d", 0.5, 0, 0], ["Cl", "2i", 0.1433, 0.233, 0.7594], ["Cl", "2i", 0.1865, 0.0681, 0.216], ["Cl", "2i", 0.4725, 0.6155, 0.7483]], "relaxed_in": "r²SCAN+rVV10", "starting_structure": "a calculated one from the Open Quantum Materials Database"}, "ground_state": {"method": "r²SCAN+rVV10", "program": "our DFT code", "energy_above_hull_meV_per_atom": 23, "band_gap_eV": 0.81, "band_gap_with_spin_orbit_eV": 0.72, "magnetic_order": "antiferromagnetic"}, "repeats": [{"of": "relaxation and ground state", "report": ["Where the record gives no value, any figure that this repeat has for it isn't a value either.", "VASP relaxed OsHCl₆ again in r²SCAN+rVV10, from our DFT code's structure but with its own starting spins, with VASP's own PAW files and energies of the elements. Our DFT code's values are in brackets.", "It has space group P-1, with a = 6.037 Å (6.037 Å), b = 6.109 Å (6.112 Å), c = 6.705 Å (6.705 Å), α = 88.48° (88.50°), β = 61.13° (61.13°), γ = 59.19° (59.13°), and no atom shifted by more than 0.004 Å within the cell.", "Formation energy: −0.647 eV per atom (−0.641).", "Volume: 22.23 Å³ per atom (22.21).", "Gap in HSE06: 1.81 eV (1.79).", "Gap in r²SCAN+rVV10: 0.86 eV (0.81).", "Net moment: 0.00 μB per formula unit (0.00).", "Largest site moment: 1.48 μB (1.48).", "Magnetism: antiferromagnetic, with no net moment. Spins are opposed in all of the Os–Os pairs at 6.00 Å and in all at 6.04 Å. The spins form alternating (100) layers, 4.3 Å apart. The moments within atomic spheres, whose radii are about 0.4 of each atom's shortest bond and so grow with it, are Os ±1.48, Cl1 ±0.16, Cl3 ±0.15 μB. With these spins parallel, the net moment is 3.00 μB per formula unit, which counts the spin outside the spheres too.", "This is the lowest state found from nine collinear starts. On the structure relaxed from parallel spins, rougher runs with fewer k-points give the states these energies in meV per Os, by the share of Os–Os pairs that are opposed: this order (all at 6.04 Å, all at 6.53 Å and none at 6.75 Å), −33; half at 6.04 Å, none at 6.53 Å and none at 6.75 Å, −31; half at 6.04 Å, all at 6.53 Å and all at 6.75 Å, −30; half at 6.04 Å, none at 6.53 Å and all at 6.75 Å, −24; parallel, 0. With each relaxed and with the full k-points, this state lies 34 meV per Os below parallel spins. The list leaves out further states, from −23 up.", "For the gap, VASP ran HSE06 on a coarse k-mesh. Its gap is corrected by the change in our DFT code's from that mesh to the ground state's, which is +0.01 eV."], "run_times": {"this_calculation": ["The learned potential PET-OMat, finite-difference Hessian to precondition DFT's relaxation, 3 runs: from 8 s (16 atoms) to 10 s (8 atoms) on 4 vCPUs (AMD EPYC), summing to 27 s.", "Our DFT code, HSE06 single point with band energies (16 atoms, 6 k-points, bands at 2 k-points, spin-polarised): 15 s on 16 vCPUs (Intel Xeon)."]}}], "notes_on_the_results": {"notes": ["HSE06 with spin–orbit coupling isn't set up here for magnets. The change that the coupling makes in r²SCAN+rVV10 would leave a gap of 1.70 eV, but what it does to this partly filled shell there needn't hold in HSE06."]}, "run_times": {"this_property": ["Our DFT code, HSE06 single point with band energies (16 atoms, 24 k-points, bands at 7 k-points, spin-polarised): 83 s on 16 vCPUs (Intel Xeon)."]}}